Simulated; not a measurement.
{"formula": "Cs3VBr7", "space_group": "P4/mbm", "property": "refractive index and optical absorption", "method": {"name": "r²SCAN+U+rVV10 by independent particles, moved to HSE06's gap, without excitons, local fields, phonons or spin–orbit coupling", "program": "dft", "known_error": "We have no test on magnets, and in our tests on 54 other crystals with direct gaps over 1.2 eV, it missed the refractive index measured below the gap by 3% on average."}, "notes": ["HSE06 can hold up moments and open a false gap in a compound that is really a metal, as many with one d electron or a mixed valence are.", "The onsets share the error of HSE06's gap. In our tests on 44 magnetic insulators of 3d metals, HSE06 missed the measured gap, mostly an edge of absorption, by 0.7 eV on average, and was usually too wide.", "The remaining notes are on the crystal's structure and ground state.", "In our tests on five chlorides and bromides, the gap in r²SCAN with a U was up to 1.5 eV too narrow.", "r²SCAN+U+rVV10 can choose the wrong magnetic order, or give one to a crystal that really has none.", "A U can give moments to a compound with one d electron that really has none, as it does the metal SrVO₃, and VO₂, whose ions really pair."], "caution": "Some of these results are doubtful; see the notes after them.", "structure": {"cell": {"a": 10.388, "c": 7.403}, "sites": [["Cs", "2a", 0, 0, 0], ["Cs", "4h", 0.1766, 0.6766, 0.5], ["V", "2d", 0, 0.5, 0], ["Br", "2b", 0, 0, 0.5], ["Br", "4g", 0.1694, 0.6694, 0], ["Br", "8k", 0.381, 0.881, 0.2363]], "relaxed_in": "r²SCAN+U+rVV10 (U = 1 eV on V)", "starting_structure": "a calculated one from the Alexandria database"}, "values": {"refractive_index_at_long_wavelengths": 1.99, "electronic_permittivity": 3.98, "refractive_index_at_589_nm": 2.24, "refractive_index_at_589_nm_by_polarisation": {"across c": 2.3, "along c": 2.12}, "birefringence_at_long_wavelengths": 0.016, "birefringence_at_589_nm": 0.178, "abbe_number": null, "onset_of_direct_absorption_at_1_per_μm_eV": 1.81, "onset_above_band_gap_eV": 0.32, "onset_of_direct_absorption_at_10_per_μm_eV": 2.04, "direct_absorption_at_589_nm_per_μm": 13, "efficiency_of_an_ideal_solar_cell_0.5_μm_thick_by_direct_absorption_percent": 24.5}, "ground_state": {"method": "r²SCAN+U+rVV10", "program": "dft", "energy_above_hull_meV_per_atom": 48, "magnetic_order": "ferromagnetic", "kind_of_order_is_decided_in_this_method": false}, "notes_on_the_results": {"notes": ["Every transition is moved up by 0.93 eV, which makes the least direct gap 1.49 eV, as in HSE06. That is also its band gap.", "The transition across r²SCAN+U+rVV10's least direct gap, at Γ, is weak: its Kane energy 2|p|²/m is 0.03 eV, as a mean over polarisations (0.04 across c and 0.00 along c). That is summed over the 6 transitions within about 0.03 eV of the lowest. The first transition at that point whose mean Kane energy is 1 eV or more lies 2.55 eV higher.", "Direct absorption that is under 1 per μm, but can still matter in a thick piece, begins at the least direct gap of 1.49 eV.", "The polarisations' onsets lie close together: their spread, from where one reaches 1 per μm to where all do, is 0.02 eV.", "Up to 8 eV, the mean ε₂, smoothed by 0.1 eV, has 5 peaks, of which the lowest in energy and the most prominent are 2.3 at 2.1 eV, 2.1 at 3.1 eV, 2.3 at 4.2 eV and 2.1 at 6.7 eV.", "Light of 589 nm lies above the direct gap, so the index there is the real part of a complex one, which we haven't tested and which can change fast with the wavelength. The mean index doesn't rise from 656 nm to 486, where it is 2.43 and 1.87, so it has no Abbe number.", "Sunlight (AM1.5G) offers 29.2 mA/cm² above the band gap of 1.49 eV, of which a film 500 nm thick on a mirror, with no reflection at its front, absorbs 22.4. With only the radiative loss of a perfect absorber with that gap, a film's efficiency would be 24.5%. That is as uncertain as the absorption near the edge.", "The shift exceeds the gap that it corrects, so the strength of the absorption near the edge is uncertain. Where that absorption is strong, the index is uncertain too, even at long wavelengths. In a magnet one shift for all transitions is crude, and those within an ion's own shell, which colour many such crystals, are missing.", "The remaining notes are on the crystal's structure and ground state.", "The magnetic order is undecided, since the lowest states are too close to rank with confidence. The spins lie 7.3 Å or more apart and hardly couple, so they would be paramagnetic at all but the lowest temperatures.", "The gap depends on the order: in r²SCAN+U+rVV10 and on the same k-points, another state, with opposed spins and no net moment, has a gap that is 0.23 eV wider."]}, "run_times": {"this_property": ["HSE06 single point with band energies (22 atoms, 8 k-points, bands at 3 k-points, spin-polarised): 32 s on 32 vCPUs (AMD EPYC).", "r²SCAN+U+rVV10 single point with independent-particle optics (22 atoms, 72 k-points, 36-point k-mesh for the optics, 235 bands, k·p interpolation between the k-points, spin-polarised): 69 s on 16 vCPUs (AMD EPYC).", "r²SCAN+U+rVV10 single point with independent-particle optics (22 atoms, 72 k-points, 1 k-point for the optics, 48 empty bands, spin-polarised): 88 s on 16 vCPUs (Intel Xeon).", "Together these used 59 vCPU-minutes."]}}